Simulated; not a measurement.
{"formula": "Sr2Mn2O5", "space_group": "Pbam", "property": "band gap", "method": {"name": "HSE06, without phonons or spin–orbit coupling", "program": "dft", "known_error": "In our tests on 44 magnetic insulators of 3d metals, HSE06 missed the measured gap, mostly an edge of absorption, by 0.7 eV on average, and was usually too wide."}, "notes": ["Whether the gap is direct is judged in the zone of the magnetic cell, which is twice as large as the crystal's primitive cell and folds its bands.", "Excitations within a partly filled d shell can absorb light far below this gap.", "The remaining notes are on the crystal's structure and ground state.", "r²SCAN+U can choose the wrong magnetic order, or give one to a crystal that really has none."], "values": {"band_gap_eV": 3.15, "gap_type": "indirect, but nearly direct", "least_direct_gap_eV": 3.16, "sizes_of_the_largest_moments_within_atomic_spheres_μB": {"Mn": 3.19}}, "measured": ["Measured: ordered moment 3.44 μB (for Mn, at 20 K, by neutron diffraction, on a powder).", "Measured: ordered moment 3.44 μB (for Mn, 20 K, neutron powder diffraction)."], "structure": {"cell": {"a": 5.518, "b": 10.771, "c": 3.816}, "sites": [["Sr", "4g", 0.2105, 0.1359, 0], ["Mn", "4h", 0.2369, 0.3793, 0.5], ["O", "2b", 0, 0, 0.5], ["O", "4g", 0.2111, 0.3961, 0], ["O", "4h", 0.0318, 0.7276, 0.5]], "relaxed_in": "r²SCAN+U (U = 1.7 eV on Mn)", "starting_structure": "a measured one from the Crystallography Open Database"}, "ground_state": {"method": "r²SCAN+U", "program": "dft", "energy_above_hull_meV_per_atom": 0, "band_gap_eV": 1.97, "magnetic_order": "antiferromagnetic"}, "run_times": {"this_property": ["HSE06 single point with band energies (36 atoms, 16 k-points, bands at 2 k-points, spin-polarised): 8.1 min on 16 vCPUs (AMD EPYC)."]}}